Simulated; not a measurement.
{"formula": "SrCaTi2Ge2O10", "space_group": "P2_1", "property": "Bader charges", "method": {"name": "r²SCAN, with Bader's analysis of the density", "program": "our DFT code", "known_error": "In our tests on over 100 crystals, our DFT code's and VASP's mean charges of an element differed by 0.01 e in the median, and by about 0.3 e at most, in perchlorates, where our DFT code's match a calculation with all the electrons."}, "notes": ["Sites are numbered by element in the order of the structure's list, and are given only where an element's atoms differ by 0.05 e or more.", "A Bader charge is not an oxidation state: in a salt it's usually smaller, and in an alloy it also counts how the atoms share the space.", "Our own script averages the atoms' charges, and gives any maximum of the density on a bond between two like atoms of a non-metal or metalloid to those atoms.", "The remaining notes are on the crystal's structure and ground state.", "In a wide-gap oxide of Ti, V, Nb, Ta, Mo or W, the gap in r²SCAN is typically 0 to 15% below the measured edge of absorption, by our tests."], "values": {"mean_charges_e": {"Sr": 1.65, "Ca": 1.65, "Ti": 2.38, "Ge": 2.45, "O": -1.3}, "charges_of_unlike_sites_e": {"O1": -1.32, "O2": -1.32, "O3": -1.33, "O4": -1.33, "O5": -1.2, "O6": -1.19, "O7": -1.32, "O8": -1.33, "O9": -1.32, "O10": -1.32}, "mean_basin_volumes_Å3": {"Sr": 16.2, "Ca": 12.1, "Ti": 6.8, "Ge": 7.8, "O": 14.2}}, "structure": {"cell": {"a": 6.735, "b": 8.977, "c": 7.19, "beta": 113.66}, "sites": [["Sr", "2a", 0.248, 0, 0.0056], ["Ca", "2a", 0.2493, 0.3458, 0.5018], ["Ti", "2a", 0.2441, 0.6729, 0.7568], ["Ti", "2a", 0.2561, 0.6686, 0.2636], ["Ge", "2a", 0.2511, 0.356, 0.001], ["Ge", "2a", 0.2507, 0.9876, 0.5023], ["O", "2a", 0.05, 0.2383, 0.8344], ["O", "2a", 0.0655, 0.1117, 0.3301], ["O", "2a", 0.1388, 0.8773, 0.6378], ["O", "2a", 0.1596, 0.4618, 0.1558], ["O", "2a", 0.25, 0.604, 0.5], ["O", "2a", 0.2499, 0.7288, 0.9998], ["O", "2a", 0.3424, 0.4627, 0.8467], ["O", "2a", 0.3625, 0.876, 0.3674], ["O", "2a", 0.4363, 0.1136, 0.6704], ["O", "2a", 0.4502, 0.2372, 0.167]], "relaxed_in": "r²SCAN", "starting_structure": "a calculated one from the Materials Project"}, "ground_state": {"method": "r²SCAN", "program": "our DFT code", "energy_above_hull_meV_per_atom": 0, "magnetic_order": "none"}, "run_times": {"this_property": ["Our DFT code, r²SCAN single point with Bader charges (32 atoms, 120 k-points): 43 s on 16 vCPUs (Intel Xeon)."]}}